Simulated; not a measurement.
{"formula": "LiCa2NpO6", "space_group": "R3", "property": "Mössbauer parameters", "of": {"nucleus": "237Np"}, "method": {"name": "r²SCAN", "program": "dft", "known_error": "In our tests its isomer shifts missed 6 measured ones by 6 mm/s on average, of a range of 92."}, "notes": ["The parameters are for atoms at rest. They are calculated with harder PAW data than usual. Velocities are for the γ ray of 59.54 keV. The coupling is eQVzz, for the ground level's tabulated quadrupole moment Q of +3886 mb (Stone, IAEA, INDC(NDS)-0833, 2021).", "The isomer shift is against NpAl₂, from the density at the nucleus by a straight line that is fitted to the measured shifts of 6 sites. So few sites, of which only one is in a metal, make the known error itself unsure. The one of Np(VI) was missed by 16 mm/s when it was left out of the fit. We haven't compared this nucleus's calculated couplings with measured ones.", "Spin–orbit coupling is left out, which can move the gradients at and beside Np. In our tests it moved some heavy elements' by next to nothing, and Bi's in Bi₂Se₃ by over half.", "The remaining notes are on the crystal's structure and ground state.", "Where empty 5f levels set the gap, that in r²SCAN can be far narrower than a hybrid functional's, and we haven't tested it against measurement.", "With spin–orbit coupling a gap in r²SCAN is usually too narrow, so it needn't be nearer the real one than the gap without."], "structure": {"cell": {"a": 5.679, "c": 14.103}, "sites": [["Li", "3a", 0, 0, 0], ["Ca", "3a", 0, 0, 0.2245], ["Ca", "3a", 0, 0, 0.7351], ["Np", "3a", 0, 0, 0.5102], ["O", "9b", 0.0304, 0.6194, 0.2628], ["O", "9b", 0.0688, 0.337, 0.1029]], "relaxed_in": "r²SCAN", "starting_structure": "a calculated one from the Alexandria database"}, "values": {"sites": {"Np": {"isomer_shift_mm_per_s": -85, "quadrupole_coupling_mm_per_s": 26.53, "Vzz_1e21_V_per_m2": 13.6, "asymmetry": 0, "Vzz_axis": "along c"}}}, "ground_state": {"method": "r²SCAN", "program": "dft", "energy_above_hull_meV_per_atom": 81, "magnetic_order": "none"}, "run_times": {"this_property": ["r²SCAN single point with electric field gradients (10 atoms, 7×7×7 k-mesh, 800 eV cutoff): 22 s on 4 vCPUs (AMD EPYC)."]}}